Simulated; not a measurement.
{"formula": "Sc3Ni7Cu2", "space_group": "R-3m", "property": "optical response and colour of a metal", "method": {"name": "r²SCAN", "program": "dft", "known_error": "In our tests on 21 metals, its reflectance near 633 nm missed the measured one by 4 percentage points in the median, but by 19 to 28 in copper, TiN and AuAl₂, and in an earlier test by 38 in VN."}, "notes": ["The spectrum is that of independent particles, without local fields or spin–orbit coupling. The free electrons' damping isn't calculated, but taken as 0.1 eV. The transitions between bands are smeared by 0.1 eV, and their lifetimes, which would smooth peaks and dips, are left out.", "A reflectance is a flat surface's at normal incidence, and the colour is that of its mirror reflection in daylight. They and ε are means over polarisations. The film is free-standing and has that mean ε, and the sunlight is AM1.5G. The sphere is far smaller than the wavelength, and a value for a range is a mean over photon energy.", "The lowest plasmon is taken as the first energy at which ε₁ rises through zero with an ε₂ under 2, or under 5 if that zero is sharp. The strongest peak of energy loss can lie far higher. Over 8 eV ε₁ often grazes zero, so the plasmon can be many eV wide, and another zero could have counted. Its energy hasn't been tested against measurement."], "values": {"unscreened_plasma_energy_of_free_electrons_eV": 2.81, "least_unscreened_plasma_energy_over_polarisations_eV": 2.64, "polarisation_of_plasmon_and_onset": "none, as they are those of the mean ε", "lowest_plasmon_eV": 9.94, "interband_onset_eV": null, "reflectance_percent": {"450 nm": 57, "550 nm": 63, "633 nm": 66, "650 nm": 66}, "permittivity_at_633_nm": {"ε1": -10, "ε2": 23}, "interband_ε2": {"0.5 eV": 114, "0.75 eV": 85, "1 eV": 56, "1.25 eV": 36, "1.5 eV": 34, "2 eV": 22, "3 eV": 11, "5 eV": 8.4}, "plasmonic_quality_−ε1/ε2_at_633_nm": 0.44, "colour_CIELAB": {"L*": 83, "a*": 2, "b*": 5, "C*": 5}, "sunlight_absorbed_by_an_opaque_piece_percent": 34, "daylight_through_a_10_nm_film_percent": 23, "width_of_hyperbolic_range_eV": 0.0, "absorption_of_a_small_sphere_in_water_um2_per_um3": {"400 to 700 nm": 17, "700 to 1350 nm": 3.7}, "mean_interband_ε2_from_800_to_2500_nm": 60}, "structure": {"cell": {"a": 4.814, "c": 23.486}, "sites": [["Sc", "3a", 0, 0, 0], ["Sc", "6c", 0, 0, 0.1397], ["Ni", "3b", 0, 0, 0.5], ["Ni", "18h", 0.1649, 0.8351, 0.2486], ["Cu", "6c", 0, 0, 0.3339]], "relaxed_in": "r²SCAN", "starting_structure": "a calculated one from the Alexandria database"}, "ground_state": {"method": "r²SCAN", "program": "dft", "energy_above_hull_meV_per_atom": 9, "magnetic_order": "none"}, "notes_on_the_results": {"notes": ["The free electrons' plasma energy is 2.81 eV (2.9 across c and 2.6 along c). The mean ε₁ first rises through zero at 0.37 eV, but with an ε₂ of 144 that is too damped to count as a plasmon. The lowest zero that is sharp, or has little loss, is the plasmon at 9.94 eV.", "The mean ε₂ of the transitions between bands is already over 1 at 0.3 eV, the lowest energy that is looked at, so no onset is given. A clear window, in which it stays under 1 just above the plasmon, is looked for only where the plasmon lies under 5 eV.", "At 633 nm, depending on the polarisation, it reflects 65% across c and 67% along c, a contrast of 2 points.", "The absorption of a small sphere of it in water has no strong, clear peak between 0.5 and 5 eV, but rises to 64 μm² per μm³ by 5 eV. The sphere's plasmon needs ε₁ near −3.5 and a small ε₂.", "From 0.3 eV, the lowest energy that is looked at, to 0.73 eV, ε₁ is negative for one polarisation and positive for another. But to count as hyperbolic it has to be larger in size than ε₂ in both, and no such range is 0.05 eV wide. Within that stretch it comes nearest at 0.51 eV, where ε is −18 + 109i across c and 24 + 135i along c."]}, "run_times": {"this_property": ["r²SCAN single point with independent-particle optics (12 atoms, 500 k-points, 199 bands, k·p interpolation between the k-points): 2.8 min on 4 vCPUs (AMD EPYC)."]}}